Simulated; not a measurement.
{"formula": "CsNaZnI4", "space_group": "P2_1/m", "property": "Bader charges", "method": {"name": "r²SCAN+rVV10, with Bader's analysis of the density", "program": "our DFT code", "known_error": "In our tests on over 100 crystals, our DFT code's and VASP's mean charges of an element differed by 0.01 e in the median, and by about 0.3 e at most, in perchlorates, where our DFT code's match a calculation with all the electrons."}, "notes": ["A Bader charge is not an oxidation state: in a salt it's usually smaller, and in an alloy it also counts how the atoms share the space.", "Our own script averages the atoms' charges, and gives any maximum of the density on a bond between two like atoms of a non-metal or metalloid to those atoms.", "The values leave out spin–orbit coupling.", "The remaining notes are on the crystal's structure and ground state.", "The gap of a halide in r²SCAN+rVV10 is typically 25 to 35% too narrow, by our tests.", "With spin–orbit coupling a gap in r²SCAN+rVV10 is usually too narrow, so it needn't be nearer the real one than the gap without."], "values": {"mean_charges_e": {"Cs": 0.83, "Na": 0.88, "Zn": 0.8, "I": -0.63}, "mean_basin_volumes_Å3": {"Cs": 40.6, "Na": 11.2, "Zn": 14.9, "I": 53.2}}, "structure": {"cell": {"a": 7.275, "b": 8.065, "c": 10.184, "beta": 109.44}, "sites": [["Cs", "2e", 0.236, 0.25, 0.0599], ["Na", "2e", 0.2195, 0.25, 0.5536], ["Zn", "2e", 0.7975, 0.25, 0.6794], ["I", "2e", 0.5527, 0.25, 0.4294], ["I", "2e", 0.6247, 0.25, 0.8674], ["I", "4f", 0.0318, -0.0057, 0.7185]], "relaxed_in": "r²SCAN+rVV10", "starting_structure": "a calculated one from the Alexandria database"}, "ground_state": {"method": "r²SCAN+rVV10", "program": "our DFT code", "energy_above_hull_meV_per_atom": 17, "magnetic_order": "none"}, "run_times": {"this_property": ["Our DFT code, r²SCAN+rVV10 single point with Bader charges (14 atoms, 72 k-points): 27 s on 16 vCPUs (Intel Xeon)."]}}